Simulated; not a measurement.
{"formula": "La4PtAu3", "space_group": "Pmm2", "property": "optical response and colour of a metal", "method": {"name": "r²SCAN", "program": "dft", "known_error": "In our tests on 21 metals, its reflectance near 633 nm missed the measured one by 4 percentage points in the median, but by 19 to 28 in copper, TiN and AuAl₂, and in an earlier test by 38 in VN."}, "notes": ["The spectrum is that of independent particles, without local fields or spin–orbit coupling. The free electrons' damping isn't calculated, but taken as 0.1 eV. The transitions between bands are smeared by 0.1 eV, and their lifetimes, which would smooth peaks and dips, are left out.", "A reflectance is a flat surface's at normal incidence, and the colour is that of its mirror reflection in daylight. They and ε are means over polarisations. The film is free-standing and has that mean ε, and the sunlight is AM1.5G. The sphere is far smaller than the wavelength, and a value for a range is a mean over photon energy.", "r²SCAN puts the filled d bands of Au too high, so any transitions from them begin too low, in a true metal by some tenths of an eV. r²SCAN misplaces the f levels of La, so the transitions from or to them are unreliable.", "The lowest plasmon is taken as the first energy at which ε₁ rises through zero with an ε₂ under 2, or under 5 if that zero is sharp. The strongest peak of energy loss can lie far higher. Over 8 eV ε₁ often grazes zero, so the plasmon can be many eV wide, and another zero could have counted. Its energy hasn't been tested against measurement."], "structure": {"cell": {"a": 3.991, "b": 4.754, "c": 11.424}, "sites": [["La", "1a", 0, 0, 0], ["La", "1b", 0, 0.5, 0.2807], ["La", "1c", 0.5, 0, 0.5189], ["La", "1d", 0.5, 0.5, 0.7796], ["Pt", "1a", 0, 0, 0.7361], ["Au", "1b", 0, 0.5, 0.5571], ["Au", "1c", 0.5, 0, 0.2324], ["Au", "1d", 0.5, 0.5, 0.0572]], "relaxed_in": "r²SCAN", "starting_structure": "a calculated one from the Alexandria database"}, "values": {"unscreened_plasma_energy_of_free_electrons_eV": 4.17, "least_unscreened_plasma_energy_over_polarisations_eV": 3.82, "polarisation_of_plasmon_and_onset": "along b", "lowest_plasmon_eV": 11.86, "interband_onset_eV": null, "reflectance_percent": {"450 nm": 37, "550 nm": 53, "633 nm": 61, "650 nm": 61}, "permittivity_at_633_nm": {"ε1": -7.5, "ε2": 12}, "interband_ε2": {"0.5 eV": 60, "0.75 eV": 37, "1 eV": 28, "1.25 eV": 22, "1.5 eV": 19, "2 eV": 11, "3 eV": 7.4, "5 eV": 6.5}, "plasmonic_quality_−ε1/ε2_at_633_nm": 0.64, "colour_CIELAB": {"L*": 77, "a*": 4, "b*": 17, "C*": 17}, "sunlight_absorbed_by_an_opaque_piece_percent": 40, "daylight_through_a_10_nm_film_percent": 44, "width_of_hyperbolic_range_eV": 0.0, "absorption_of_a_small_sphere_in_water_um2_per_um3": {"400 to 700 nm": 27, "700 to 1350 nm": 6.4}, "mean_interband_ε2_from_800_to_2500_nm": 31}, "ground_state": {"method": "r²SCAN", "program": "dft", "energy_above_hull_meV_per_atom": 4, "magnetic_order": "none"}, "notes_on_the_results": {"notes": ["The free electrons' plasma energy is 4.17 eV (4.2 along a, 4.5 along b and 3.8 along c). The plasmon is given for light polarised along b, where the crystal conducts best. That polarisation's ε₁ first rises through zero at 2.48 eV, but with an ε₂ of 7.0 that is too damped to count as a plasmon. The lowest zero that is sharp, or has little loss, is the plasmon at 11.86 eV.", "For light polarised along b, the ε₂ of the transitions between bands is already over 1 at 0.3 eV, the lowest energy that is looked at, so no onset is given. A clear window, in which it stays under 1 just above the plasmon, is looked for only where the plasmon lies under 5 eV.", "At 633 nm, by axis, ε is −9.6 + 11i along a, −3.7 + 10i along b and −9.1 + 13i along c. Depending on the polarisation, it reflects 66% along a, 52% along b and 64% along c, a contrast of 14 points.", "The absorption of a small sphere of it in water has no strong, clear peak between 0.5 and 5 eV, but rises to 61 μm² per μm³ by 5 eV. The sphere's plasmon needs ε₁ near −3.5 and a small ε₂.", "From 4.40 eV to 5.14 eV, ε₁ is negative for one polarisation and positive for another, and that is the widest of several such stretches. But to count as hyperbolic it has to be larger in size than ε₂ in both, and no such range is 0.05 eV wide. Within that stretch it comes nearest at 4.56 eV, where ε is 1.1 + 7.7i along a, −1.1 + 8.0i along b and 0.63 + 7.2i along c."]}, "run_times": {"this_property": ["r²SCAN single point with independent-particle optics (8 atoms, 288 k-points, 144-point k-mesh for the optics, 176 bands, k·p interpolation between the k-points): 2.4 min on 4 vCPUs (AMD EPYC)."]}}